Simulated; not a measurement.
{"formula": "InAl2Sb3", "space_group": "Cc", "property": "band gap", "method": {"name": "HSE06, without phonons or spin–orbit coupling, but for the values that name the coupling", "program": "dft", "known_error": "In our tests on 150 semiconductors to which it gave 1 to 4 eV, HSE06 missed the measured gap by 0.3 eV on average, and was up to about 1 eV too narrow in ionic ones."}, "notes": ["The change that spin–orbit coupling makes to the gap is from HSE06 made self-consistent with it.", "In our tests on 16 gaps under 4 eV, HSE06 with the coupling was 0.2 eV narrower than measured on average, and it can be 1 eV narrower in an ionic crystal."], "structure": {"cell": {"a": 7.675, "b": 13.308, "c": 7.675, "beta": 109.31}, "sites": [["In", "4a", 0, 0.0856, 0], ["Al", "4a", 0.0003, 0.253, 0.5006], ["Al", "4a", 0.0006, 0.4171, 1.0001], ["Sb", "4a", 0.1111, 0.4177, 0.3686], ["Sb", "4a", 0.1311, 0.2583, 0.8701], ["Sb", "4a", 0.1344, 0.0909, 0.3869]], "relaxed_in": "r²SCAN+rVV10", "starting_structure": "a calculated one from the Alexandria database"}, "values": {"band_gap_eV": 1.62, "gap_type": "direct", "valence_top_at": "Γ", "conduction_bottom_at": "Γ", "least_direct_gap_eV": 1.62, "band_gap_with_spin_orbit_eV": 1.39, "least_direct_gap_with_spin_orbit_eV": 1.39}, "ground_state": {"method": "r²SCAN+rVV10", "program": "dft", "energy_above_hull_meV_per_atom": 1, "band_gap_eV": 1.33, "band_gap_with_spin_orbit_eV": 1.12, "magnetic_order": "none"}, "run_times": {"this_property": ["HSE06 single point with band energies (12 atoms, 36 k-points, bands at 2 k-points): 33 s on 16 vCPUs (AMD EPYC).", "HSE06 single point (12 atoms, 18 k-points): 14 s on 16 vCPUs (AMD EPYC).", "HSE06+SOC single point (12 atoms, 18 k-points): 78 s on 16 vCPUs (AMD EPYC).", "Together these used 33 vCPU-minutes."]}}